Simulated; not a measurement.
{"formula": "GdAlO3", "space_group": "Pnma", "property": "the elastic constants, and the bulk, shear and Young's moduli", "method": {"name": "small strains, starting from the crystal as relaxed in BLYP", "program": "our DFT code", "run_in": "BLYP", "as_run": ["Our DFT code strained the relaxed crystal, in BLYP."], "in_general": "The cell is strained slightly along each independent direction, its atoms are relaxed, and the elastic constants are read from the stresses, in the ground state's own method and magnetic order. The moduli are Hill's means for a dense polycrystal at 0 K. They say how a perfect crystal gives at first, and nothing of when it yields or breaks. Our DFT code, VASP or ABINIT gives the forces and stresses, and our own scripts fit the constants to them. Outside our DFT code they also relax the atoms, and they correct VASP's stress for its cutoff."}, "notes": ["Our DFT code strained the relaxed crystal, in BLYP."], "values": {"bulk_modulus_in_GPa": 174, "shear_modulus_in_GPa": 102, "Young's_modulus_in_GPa": 256}, "structure": {"cell": {"a": 5.432, "b": 7.571, "c": 5.325}, "sites": [["Gd", "4c", 0.0461, 0.25, 0.4897], ["Al", "4a", 0, 0, 0], ["O", "4c", 0.4804, 0.25, 0.5791], ["O", "8d", 0.2109, 0.542, 0.7115]], "relaxed_in": "BLYP", "starting_structure": "a measured one from the Crystallography Open Database"}, "notes_on_the_results": {"notes": ["Elastic constants in GPa (atoms relaxed under strains of about 1%, x along a and y in the plane of a and b): C₁₁ = 260, C₁₂ = 119, C₁₃ = 100, C₂₂ = 285, C₂₃ = 130, C₃₃ = 340, C₄₄ = 126, C₅₅ = 80.4, C₆₆ = 142.", "A polycrystal, by Hill's mean: bulk modulus 174 GPa, shear modulus 102 GPa, Young's modulus 256 GPa, Poisson's ratio 0.26."]}, "run_times": {"this_calculation": ["Our DFT code, BLYP relaxation in a fixed cell for the elastic constants, 7 runs (20 atoms, 96 k-points, spin-polarised): from 15 s (2 steps) to 2.4 min (5 steps) on 16 vCPUs, summing to 8.4 min."]}}